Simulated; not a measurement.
{"formula": "Ag4Cu3F10", "space_group": "I4/mmm", "property": "band gap", "method": {"name": "HSE06, without phonons or spin–orbit coupling", "program": "dft", "known_error": "In our tests on 44 magnetic insulators of 3d metals, HSE06 missed the measured gap, mostly an edge of absorption, by 0.7 eV on average, and was usually too wide."}, "notes": ["The least direct gap is taken within one spin.", "Coordinates of k are in the reciprocal axes of the conventional cell.", "The remaining notes are on the crystal's structure and ground state.", "Without a U, r²SCAN can turn an insulating oxide or halide with moments into a metal.", "r²SCAN can give a metal moments that are too large, or that the real one lacks, and can choose the wrong order."], "caution": "The crystal's structure or ground state is in some doubt; see the notes after the results.", "values": {"band_gap_eV": 0.79, "gap_type": "indirect", "valence_top_at": "zone-boundary point k = (0.5, 0.5, 0)", "conduction_bottom_at": "Γ", "least_direct_gap_eV": 2.7, "least_direct_gap_at": "Γ", "sizes_of_the_largest_moments_within_atomic_spheres_μB": {"Cu": 0.87}}, "structure": {"cell": {"a": 3.969, "c": 27.581}, "sites": [["Ag", "4e", 0, 0, 0.2962], ["Ag", "4e", 0, 0, 0.4297], ["Cu", "2a", 0, 0, 0], ["Cu", "4e", 0, 0, 0.1432], ["F", "4c", 0, 0.5, 0], ["F", "4e", 0, 0, 0.0731], ["F", "4e", 0, 0, 0.2137], ["F", "8g", 0, 0.5, 0.1414]], "relaxed_in": "r²SCAN", "starting_structure": "a calculated one from the Alexandria database"}, "ground_state": {"method": "r²SCAN", "program": "dft", "energy_above_hull_meV_per_atom": 49, "band_gap_eV": 0.0, "magnetic_order": "ferromagnetic", "kind_of_order_is_decided_in_this_method": false}, "notes_on_the_results": {"notes": ["Both edges belong to the minority spin.", "The structure was relaxed as a metal's, since r²SCAN leaves it no gap.", "The remaining notes are on the crystal's structure and ground state.", "The magnetic order is undecided, since the lowest states are too close to rank with confidence.", "The Cu ions lie on a symmetry axis and, by a rough count from the net moment, may have their d level partly filled, and no run started from a Jahn–Teller distortion that alternates from ion to ion. So r²SCAN could have missed a gap that needs such a distortion, or an order of the orbitals or charges."]}, "run_times": {"this_property": ["HSE06 single point with band energies, 2 runs (17 atoms, 81 k-points, spin-polarised): 93 s (bands at 3 k-points) and 96 s (bands at 5 k-points) on 16 vCPUs (AMD EPYC).", "PBEsol+U single point, 2 runs (17 atoms, 25 k-points, spin-polarised): 11 to 13 s each on 4 vCPUs (AMD EPYC).", "PBEsol+U search for the lowest filling of the orbitals (17 atoms, 25 k-points, spin-polarised, light settings): 69 s on 4 vCPUs (AMD EPYC).", "HSE06 single point with band energies (17 atoms, 81 k-points, bands at 5 k-points, spin-polarised): 5.3 min on 16 vCPUs (AMD EPYC).", "Together these used 2.3 vCPU-hours."]}}